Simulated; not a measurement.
{"step": "Ni(CO)4* → Ni(CO)3* + CO*", "covered_by": "Cl*, 6 in the cell, or 5.2 a nm²", "face": "NiSi(111)", "about": "Part of a network of reactions for the thermal atomic layer deposition of NiSi on itself. The slab was cut from the crystal at rev-vdW-DF2's lattice (a = 5.156, b = 3.364, c = 5.600 Å), and is 8.2 Å thick, with its lowest 57% of atoms held and Ni and Si outermost. In rev-vdW-DF2 it had the lowest surface energy, by only 1 to 3%, of 39 endings of 9 low-index faces that aren't polar, each in its smallest cell, at chemical potentials midway between those of the film's equilibria with its two neighbouring solids. In rev-vdW-DF2's tests of this slab with Cl, CO and an adatom, a finer k-mesh than the energies' moved an energy of adsorption by up to 0.01 eV (0.8%), a wider cell (where the site was the same) by 0.009 eV (0.7%), and more held layers by 0.03 eV (2.3%), where the percentages are of those energies' mean size.", "method": "Plane-wave PAW DFT in our DFT code. rev-vdW-DF2 made the structures and vibrations, from starts that learned potentials proposed, and r²SCAN+rVV10, optB88-vdW and RPBE are single points on those structures. optB88-vdW is close kin to rev-vdW-DF2, so their agreement shows little. RPBE has no dispersion, so it binds large fragments too weakly, to the slab and to each other. A star marks what is adsorbed. Energies are electronic, with no zero-point energy unless they say so. PET-MAD ran with D3 dispersion. The slab is Ni42Si48, with its lowest 51 atoms held, in a cell of 1.16 nm² by 27.5 Å, with a dipole correction. Its k-mesh is 2×2 shifted for structures and 3×3 shifted for energies, which are extrapolated from a Gaussian smearing of 0.2 eV. Each energy had a search for lower electronic states. rev-vdW-DF2's also tested for a magnet, and the other methods have spin only where it found one. In a bond or a structure the slab's atoms are marked (s) and the layer's (l), and z is from the slab's highest atom under the layer alone. Atoms count as bonded within 1.22 times the sum of their covalent radii plus 0.1 Å, and hollows of different stacking aren't told apart. Wavenumbers are with the slab held still, so by the reduced mass the stretch of a bond to one of its atoms is too low, by up to about half where that atom is much the lighter. The layer is held still too, so the stretch of a heavy atom's bond to one of its light atoms can be several times too low. The layer's copies are spectators, and whatever the equation names is added to them. Every structure has that same count, which stay whole on the slab but are arranged anew, and its energy is taken against the layer alone, as its own search arranged it, which needn't be the lowest way. What is added can squeeze the spectators into the rest of a small cell, which can cost more than on a wide face at this coverage. Only a metal atom that is added, bare or in a complex, may bond to spectators, and not if one of its ligands is their like. Any other bond to one counts as another species, and so as another step. Whether such a layer would form, or last at a process's temperature, isn't tested here. Each reactant and product is at its lowest found, in a cell of its own with the whole layer. But Ni(CO)4* was sought by landing the free molecule, so a lower form may lie behind a barrier. A path may pass through such a form, and the values still count from the given one.", "the_layer_alone_in_rev-vdW-DF2": {"copies_by_their_bonds": {"Cl to 1 Si": 6}}, "search": "The learned potential PET-MAD began 18 scans and 40 guesses with the bonds half made, tried tops in 112 further arrangements of the spectators, and refined the lowest. Another search began from a low pose of Ni(CO)4* that DFT had relaxed. DFT tried only the lowest few paths, and a lower one may exist. Moves between sites, of the spectators too, are taken to be faster than the step.", "known_errors": ["Against 15 barriers of small molecules on Ru, Rh, Ir and NiAl, derived from measurements (three are those of functionals that match molecular beams, one of them RPBE), the mean absolute error was 0.41 eV (46% of the mean size) in rev-vdW-DF2, 0.50 (55%) in r²SCAN+rVV10, 0.35 (39%) in optB88-vdW and 0.16 (18%) in RPBE. On average rev-vdW-DF2 put the 7 from the gas 0.56 eV (77%) too low, the 5 splittings on the surface 0.29 eV (31%) too low and the 3 recombinations 0.28 eV (22%) too high. In rev-vdW-DF2, 29 differences between them of over 0.2 eV (0.87 on average) were 58% off, and 86% had the right sign. So rev-vdW-DF2 missed our pass mark (0.2 eV and 25%, with differences under 50% off and 85% right in sign). RPBE met it. Trends between faces are barely tested. No measured case had a halogen, a precursor or a large ligand, or was on Mo or a silicide.", "In all 26 whole reactions that were checked against tabulated enthalpies (of metal halides, carbonyls and RuO₄), all four methods put the way from the gaseous precursor to the film too far uphill, by a mean 1.6 to 1.9 eV a molecule (47% to 57% of the mean size). Their spread doesn't show this error, and how it's shared among the steps is unknown.", "That check is of clean faces. Among spectators only two values were checked, water's binding among O on Ru and CO's barrier to burning among O on Rh (with 0.44 of a layer, against the measured 0.5), and the mean absolute error was 0.18 eV (20% of the mean size) in rev-vdW-DF2, 0.33 (37%) in r²SCAN+rVV10, 0.18 (21%) in optB88-vdW and 0.27 (30%) in RPBE. These are too few for a pass.", "A lower arrangement may exist. A fragment that is no step's reactant has seldom had such a start.", "Of 161 random states and tops on covered faces, a search twice as long from another seed found one lower by over 0.1 eV for 29 (18%), by 1.12 eV at most, and only a higher one for 25. It found one for 1 of the 2 that had none.", "In 14 random cases with no spin in the narrower cells, VASP's r²SCAN+rVV10 gave the saddles' heights over their two ends within 0.008 eV of this program's on average (1.0% of their mean size), and 0.04 eV at worst."], "outcome": "On the lowest proposed path DFT found no saddle, and its start relaxed straight to the products. The top is no stationary point: DFT relaxed it with its reacting coordinates held where PET-MAD's path was highest, and with springs on any other bond within the adsorbate that was about to part. Its distances from the slab were held too, as a first relaxation slid away from that point or was otherwise unsound.", "top_above_the_reactants_eV": {"covered": {"rev-vdW-DF2": 0.89, "r²SCAN+rVV10": 0.87, "optB88-vdW": 1.01, "RPBE": 2.02, "range": "1.15 eV, 96% of their mean size (0.14 eV without RPBE)"}, "clean": {"rev-vdW-DF2": 0.22, "r²SCAN+rVV10": 0.21, "optB88-vdW": 0.26, "RPBE": 0.2}}, "top_above_the_free_molecule_eV": {"covered": {"rev-vdW-DF2": 0.53, "r²SCAN+rVV10": 0.43, "optB88-vdW": 0.48, "RPBE": 2.25, "range": "1.82 eV, 197% of their mean size (0.10 eV without RPBE)", "signs": "agree"}, "clean": {"rev-vdW-DF2": -0.93, "r²SCAN+rVV10": -1.26, "optB88-vdW": -0.82, "RPBE": 0.71}}, "rates": {"about": "By transition-state theory, at kT/h over the highest in free energy of the top and the two sides, with no tunnelling, diffusion or count of equivalent paths. Where two fragments meet, a constant is per site, and is to be multiplied by both coverages. The adsorbate's atoms vibrate harmonically on a rigid slab, with imaginary modes and those under 50 cm⁻¹ raised to that, which understates the entropy of what is loosely bound. They leave out the layer's own vibrations and the entropy of its arrangements. The products apart have no energy here, so no rise to them is counted.", "°C": [200, 300, 400], "forward": {"rev-vdW-DF2_zero_point_change_to_the_top_eV": -0.03, "rev-vdW-DF2_prefactor_over_the_top_at_300_°C_per_s": "6.8e+10", "log10_rate_constant_per_s": {"rev-vdW-DF2": [1.7, 3.3, 4.4], "r²SCAN+rVV10": [2.0, 3.5, 4.6], "optB88-vdW": [0.5, 2.3, 3.6], "RPBE": [-10.3, -6.6, -4.0], "range": [12.3, 10.1, 8.6], "range_without_RPBE": [1.5, 1.2, 1.0]}}, "from_the_gas": {"about": "Of an ideal gas that is trapped at every collision, and then either leaves or takes this step, on 15 sites a nm². It assumes a free way to where the path begins, which may be a ready hole in the layer, so the real chance may be orders of magnitude lower.", "collisions_per_site_and_s_at_10_Pa": [6200.0, 5600.0, 5200.0], "log10_chance_per_collision_if_the_way_in_is_free": {"rev-vdW-DF2": [-11.2, -10.0, -9.2], "r²SCAN+rVV10": [-10.2, -9.2, -8.5], "optB88-vdW": [-10.7, -9.7, -8.9], "RPBE": [-29.5, -25.2, -22.1], "range": [19.3, 16.0, 13.6], "range_without_RPBE": [1.0, 0.8, 0.7]}}}, "in_rev-vdW-DF2": {"apart": {"Ni(CO)4*": "it lies clear of the slab"}, "along_the_path": {"top": {"eV_against_the_top_on_the_structures_mesh": 0.0, "parting_Ni1–C4_Å": 2.43, "bonded": "Ni to 1 Ni and 1 Si; C to 1 Ni; C to 1 Si"}, "after": {"eV_against_the_top_on_the_structures_mesh": -0.62, "parting_Ni1–C4_Å": 3.83, "bonded": "Ni to 2 Ni and 1 Si; C to 1 Ni; C to 1 Si"}}, "at_the_top": {"bonds_to_the_slab_Å": {"Ni1–Ni(s)": [2.48], "Ni1–Si(s)": [2.48], "C2–Ni(s)": [1.84], "C4–Si(s)": [1.96]}, "own_bonds_Å": {"Ni1–C2": 1.99, "C2–O3": 1.17, "C4–O5": 1.16, "Ni1–C6": 1.82, "C6–O7": 1.14, "Ni1–C8": 1.8, "C8–O9": 1.15}, "bader_charge_e": -0.65, "bader_charges_e": {"Ni1": 0.46, "C2": 0.76, "O3": -1.09, "C4": 0.53, "O5": -1.04, "C6": 1.02, "O7": -1.07, "C8": 0.86, "O9": -1.08}, "work_function_eV": {"the_layer_alone": 5.55, "with_it": 5.27}, "wavenumbers_cm-1": "104i 35 54 78 85 95 103 107 116 144 210 224 277 289 325 329 373 391 421 434 445 489 502 1852 1874 1974 2068", "to_the_nearest_spectators_Å": ["C4–Cl(l) 2.97", "O5–Cl(l) 3.10", "O3–Cl(l) 3.13"], "structure_Å": "Ni1 0.00 0.00 2.04; C2 1.90 0.42 1.64; O3 2.81 0.64 2.34; C4 0.10 2.42 1.91; O5 0.19 2.98 2.93; C6 0.50 -0.44 3.73; O7 0.82 -0.68 4.80; C8 -1.76 -0.36 2.16; O9 -2.81 -0.66 2.51; Si(s) -1.01 -0.40 -0.20; Ni(s) 1.25 0.32 -0.08; Si(s) 0.49 2.59 -0.01; Cl(l) -2.85 2.63 1.56; Cl(l) 0.06 5.90 1.90; Cl(l) 5.63 -0.69 2.04"}}, "notes": ["Ni(CO)4* is bound differently on the clean face (Ni to 1 Ni and 2 Si; C to 1 Ni; C to 1 Ni and 2 Si; O to 1 Si), so the two faces' values are of unlike states.", "On the clean face, the Ni–C distance is already 2.46 Å in the minimum before the saddle, which is past what counts as a bond.", "In RPBE the reactant lies above the free molecule at this structure, so barriers and rates from that state mean little there."], "doubts": ["Some of these results are doubtful; see the notes after them."], "notes_on_the_results": {"doubts": ["In rev-vdW-DF2 1 of 7 starts of Ni(CO)4* didn't stay as they were. The lowest of those became Ni(CO)3* + CO*, 0.23 eV above the given state, which may be short-lived.", "In rev-vdW-DF2 2 of 5 starts of Ni(CO)4* on the clean face didn't stay as they were. The lowest of those became Ni(CO)3* + CO*, 0.41 eV below the given state, which may be short-lived.", "Another path has a saddle in rev-vdW-DF2, at +0.55 eV from this top."]}, "run_times": ["a search for a fragment's layers with the learned potential PET-MAD (106 atoms): 2,197 s on 16 vCPUs (AMD EPYC).", "anneals by molecular dynamics, and relaxations with a learned potential, and not DFT (96 atoms): 116 s on one shared H100.", "relaxations with a learned potential, and not DFT (96 atoms): 2 s on one shared H100.", "rev-vdW-DF2 relaxation of a slab in our DFT code, 5 runs (96 atoms): 45 to 91 s each on 16 vCPUs (AMD EPYC).", "rev-vdW-DF2 single point on a slab in our DFT code, with a search for lower electronic states, 4 runs (96 to 105 atoms): 64 to 567 s each on 16 vCPUs (AMD EPYC, Intel Xeon).", "a search for a fragment's poses with the learned potential PET-MAD (99 atoms): 2,211 s on 16 vCPUs (Intel Xeon).", "a search for a step's saddles with the learned potential PET-MAD, 3 runs (99 to 105 atoms): 1,920 to 3,477 s each on 16 vCPUs (AMD EPYC).", "a search for a fragment's poses among spectators with the learned potential PET-MAD (105 atoms): 1,179 s on 16 vCPUs (Intel Xeon).", "rev-vdW-DF2 search for a saddle and its ends in our DFT code, with the learned potential PET-MAD choosing the steps, 4 runs (105 atoms): 748 to 4,353 s each on 16 vCPUs (AMD EPYC, Intel Xeon).", "r²SCAN+rVV10 single point on a slab in our DFT code, with a search for lower electronic states, 2 runs (96 to 105 atoms): 212 to 233 s each on 16 vCPUs (AMD EPYC, Intel Xeon).", "optB88-vdW single point on a slab in our DFT code, with a search for lower electronic states, 2 runs (96 to 105 atoms): 155 to 168 s each on 16 vCPUs (Intel Xeon).", "RPBE single point on a slab in our DFT code, with a search for lower electronic states, 2 runs (96 to 105 atoms): 42 to 81 s each on 16 vCPUs (AMD EPYC).", "rev-vdW-DF2 relaxation of a held top in our DFT code, with the learned potential PET-MAD choosing the steps (105 atoms): 89 s on 16 vCPUs (AMD EPYC).", "rev-vdW-DF2 force constants of an adsorbate by finite differences in our DFT code, 2 runs (105 atoms): 485 to 649 s each on 16 vCPUs (AMD EPYC, Intel Xeon)."]}